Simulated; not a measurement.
{"series": "Ions by the loss of OH2 from Al(OH2)X2, in the gas", "what_changes": "the ligand X", "about": "These values are gathered from the members' own records, and the series may have further members that aren't given here. A pair of members is compared in the methods that have both. The methods disagree on it if two put it in opposite orders, each by more than any stated margin, and it's otherwise too close to tell if one is within that margin. Signs are counted likewise. A percentage is null where the mean size is within the margin. Agreement between methods doesn't show that they're right.", "quantities": [{"quantity": "the threshold at 0 K of dissociative ionisation, in eV", "methods_and_checks": ["A threshold is the least energy that an electron has to bring for the parts at rest, with no barrier or resonance calculated, and a negative one means that the step gives out energy. Single points in PySCF, in a triple-zeta basis with diffuse functions (quadruple zeta for CCSD(T)), on ωB97X-D3(BJ) structures, with a shared spin–orbit shift and, unless the value is vertical, zero-point energy. A member may never have been made. Each ion has the lowest form that any start reached. Other isomers weren't searched for, and may lie lower. The check that follows covers only the members that are marked as within it. On 16 measured thresholds of dissociative ionisation (of halomethanes, three hydrides and three carbonyls), ωB97M-V is off by a mean of 0.25 eV (2.1%), which passes the limit of 3% that was set beforehand, as do its trends."], "members": [{"member": "e⁻ + AlH2(OH2) → AlH2⁺ + H2O + 2 e⁻ (X = H)", "ωB97M-V": 7.55, "PBE0-D3(BJ)": 7.84, "r²SCAN-D4": 7.95, "B2GP-PLYP-D3(BJ)": 7.64, "CCSD(T)": 7.72}, {"member": "e⁻ + AlMe2(OH2) → AlMe2⁺ + H2O + 2 e⁻ (X = Me)", "ωB97M-V": 6.49, "PBE0-D3(BJ)": 6.71, "r²SCAN-D4": 6.82, "B2GP-PLYP-D3(BJ)": 6.59, "CCSD(T)": 6.7}, {"member": "e⁻ + AlCl2(OH2) → AlCl2⁺ + H2O + 2 e⁻ (X = Cl)", "ωB97M-V": 8.53, "PBE0-D3(BJ)": 8.76, "r²SCAN-D4": 8.81, "B2GP-PLYP-D3(BJ)": 8.6, "CCSD(T)": 8.64}], "agreement": {"margin": 0.05, "all methods": {"on_each_member's_sign": {"agree": 3, "disagree": 0}, "on_each_pair's_order": {"agree": 3, "disagree": 0}}, "PBE0-D3(BJ) against ωB97M-V": {"on_each_member's_sign": {"agree": 3, "disagree": 0}, "on_each_pair's_order": {"agree": 3, "disagree": 0}, "mean_difference": 0.247, "mean_absolute_difference_as_percent_of_the_mean_size": 3.3, "mean_absolute_difference_in_changes_between_members_as_percent_of_their_mean_size": 3.4}, "r²SCAN-D4 against ωB97M-V": {"on_each_member's_sign": {"agree": 3, "disagree": 0}, "on_each_pair's_order": {"agree": 3, "disagree": 0}, "mean_difference": 0.337, "mean_absolute_difference_as_percent_of_the_mean_size": 4.5, "mean_absolute_difference_in_changes_between_members_as_percent_of_their_mean_size": 5.9}, "B2GP-PLYP-D3(BJ) against ωB97M-V": {"on_each_member's_sign": {"agree": 3, "disagree": 0}, "on_each_pair's_order": {"agree": 3, "disagree": 0}, "mean_difference": 0.0867, "mean_absolute_difference_as_percent_of_the_mean_size": 1.2, "mean_absolute_difference_in_changes_between_members_as_percent_of_their_mean_size": 1.5}, "CCSD(T) against ωB97M-V": {"on_each_member's_sign": {"agree": 3, "disagree": 0}, "on_each_pair's_order": {"agree": 3, "disagree": 0}, "mean_difference": 0.163, "mean_absolute_difference_as_percent_of_the_mean_size": 2.2, "mean_absolute_difference_in_changes_between_members_as_percent_of_their_mean_size": 4.9}}}, {"quantity": "the threshold at 0 K of dissociative attachment, with the electron on what remains, in eV", "methods_and_checks": ["A threshold is the least energy that an electron has to bring for the parts at rest, with no barrier or resonance calculated, and a negative one means that the step gives out energy. Single points in PySCF, in a triple-zeta basis with diffuse functions (quadruple zeta for CCSD(T)), on ωB97X-D3(BJ) structures, with a shared spin–orbit shift and, unless the value is vertical, zero-point energy. A member may never have been made. Each ion has the lowest form that any start reached. Other isomers weren't searched for, and may lie lower. Thresholds of attachment aren't checked against measurements."], "members": [{"member": "e⁻ + AlH2(OH2) → AlH2⁻ + H2O (X = H)", "ωB97M-V": -0.52, "PBE0-D3(BJ)": -0.37, "r²SCAN-D4": -0.27, "B2GP-PLYP-D3(BJ)": -0.34, "CCSD(T)": -0.5}, {"member": "e⁻ + AlMe2(OH2) → AlMe2⁻ + H2O (X = Me)", "ωB97M-V": -0.43, "PBE0-D3(BJ)": -0.26, "r²SCAN-D4": -0.16, "B2GP-PLYP-D3(BJ)": -0.32, "CCSD(T)": -0.46}, {"member": "e⁻ + AlCl2(OH2) → AlCl2⁻ + H2O (X = Cl)", "ωB97M-V": -1.63, "PBE0-D3(BJ)": -1.41, "r²SCAN-D4": -1.23, "B2GP-PLYP-D3(BJ)": -1.46, "CCSD(T)": -1.53}], "agreement": {"margin": 0.05, "all methods": {"on_each_member's_sign": {"agree": 3, "disagree": 0}, "on_each_pair's_order": {"agree": 2, "disagree": 0, "too_close_to_tell": 1}}, "PBE0-D3(BJ) against ωB97M-V": {"on_each_member's_sign": {"agree": 3, "disagree": 0}, "on_each_pair's_order": {"agree": 3, "disagree": 0}, "mean_difference": 0.18, "mean_absolute_difference_as_percent_of_the_mean_size": 20.9, "mean_absolute_difference_in_changes_between_members_as_percent_of_their_mean_size": 5.8}, "r²SCAN-D4 against ωB97M-V": {"on_each_member's_sign": {"agree": 3, "disagree": 0}, "on_each_pair's_order": {"agree": 3, "disagree": 0}, "mean_difference": 0.307, "mean_absolute_difference_as_percent_of_the_mean_size": 35.7, "mean_absolute_difference_in_changes_between_members_as_percent_of_their_mean_size": 12.5}, "B2GP-PLYP-D3(BJ) against ωB97M-V": {"on_each_member's_sign": {"agree": 3, "disagree": 0}, "on_each_pair's_order": {"agree": 2, "disagree": 0, "too_close_to_tell": 1}, "mean_difference": 0.153, "mean_absolute_difference_as_percent_of_the_mean_size": 17.8, "mean_absolute_difference_in_changes_between_members_as_percent_of_their_mean_size": 5.8}, "CCSD(T) against ωB97M-V": {"on_each_member's_sign": {"agree": 3, "disagree": 0}, "on_each_pair's_order": {"agree": 2, "disagree": 0, "too_close_to_tell": 1}, "mean_difference": 0.03, "mean_absolute_difference_as_percent_of_the_mean_size": 5.8, "mean_absolute_difference_in_changes_between_members_as_percent_of_their_mean_size": 10.8}}}]}